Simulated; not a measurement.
{"formula": "Zn2SiO4", "space_group": "Pnma", "property": "large polarons", "method": {"name": "r²SCAN, by Fröhlich's model and Feynman's solution of it, from the band masses, the Born charges and the vibrations at Γ", "program": "dft", "known_error": "In our tests on six simple semiconductors and halides, the electrons' coupling lay within 20% of the value that follows from measurements in five (listed by Devreese, arXiv:cond-mat/0004497) and was half of it in CuCl (whose measured phonon we took from memory), and holes, edges of d or f bands and compounds of Pb, Bi or Po weren't tested."}, "notes": ["Masses are in electron masses, at the polar phonons' energy from each band edge, and α is the Fröhlich coupling. The model leaves out short-range forces, which can trap a carrier whatever its α.", "The remaining notes are on the crystal's structure and ground state.", "The measured crystal that matches it was made under high pressure, and may be only metastable at normal pressure.", "A real form can lie above another if it is made at high pressure or temperature. DFT can also misrank two forms, as r²SCAN puts rutile above anatase, and hcp Co above bcc.", "The gap in r²SCAN is typically 20 to 30% too narrow, by our tests."], "caution": "Some of these results are doubtful; see the notes after them.", "values": {"electron_frohlich_coupling": 1.65, "electron_polaron_binding_meV": 110, "electron_polaron_mass_m_e": 0.51, "hole_frohlich_coupling": 3.78, "hole_polaron_binding_meV": 262, "hole_polaron_mass_m_e": 5.1, "mean_longitudinal_polar_phonon_meV": 66}, "structure": {"cell": {"a": 10.277, "b": 6.659, "c": 5.064}, "sites": [["Zn", "8d", 0.156, 0.0004, 0.1757], ["Si", "4c", 0.4079, 0.25, 0.1768], ["O", "4c", 0.0607, 0.25, 0.2384], ["O", "4c", 0.3877, 0.25, 0.8568], ["O", "8d", 0.1628, 0.5498, 0.7951]], "relaxed_in": "r²SCAN", "starting_structure": "a measured one from the Crystallography Open Database"}, "ground_state": {"method": "r²SCAN", "program": "dft", "energy_above_hull_meV_per_atom": 14, "magnetic_order": "none"}, "notes_on_the_results": {"notes": ["ε∞ is 3.00 and ε₀ is 6.45, and 1/ε∞ − 1/ε₀, as a mean over directions, is 0.178. The longitudinal polar modes that screen most lie between 32 and 126 meV. One mean stands for them only roughly.", "Electrons, at Γ: the conductivity mass is 0.38, and α uses ⟨√m⟩² = 0.38. Summed over the polar modes, α is 1.65, and with a mean phonon of 66 meV the length √(ħ/2mω) is 12.4 Å. The polaron is bound by 110 meV, and its mass is 0.51.", "Holes, at Γ: the conductivity mass is 1.8, and α uses ⟨√m⟩² = 2.0. Summed over the polar modes, α is 3.78, and with a mean phonon of 66 meV the length √(ħ/2mω) is 5.4 Å. The polaron is bound by 262 meV, and its mass is 5.1. With the band's anisotropy, the coupling is taken to add to the polaron's mass as α = 4.27 would in a round band. By direction and band, the masses run from about 1.1 to 4.5 or more, so one mass stands for them only roughly. So heavy a carrier, with so short a length, may really be a small polaron, which this model doesn't describe.", "The remaining notes are on the crystal's structure and ground state.", "The crystal lies 14 meV per atom above another structure of this formula, a measured one (COD 9007627) in space group R-3."]}, "run_times": {"this_property": ["r²SCAN DFPT Γ-point phonons, permittivity and Born charges with their ground state (28 atoms, 36 k-points, 144-point k-mesh for the field's response in a reduced basis): 1.9 min on one H100 GPU.", "r²SCAN single point with band energies (28 atoms, 36 k-points, bands at 56 k-points): 8 s on 16 vCPUs (AMD EPYC).", "Together these used 2.1 vCPU-minutes and 1.9 min of an H100."]}}